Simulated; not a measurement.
{"formula": "Hf6VAs2", "space_group": "P-62m", "property": "relaxed structure and formation energy", "method": {"name": "r²SCAN", "program": "dft", "known_error": "On compounds other than oxides and halides in our tests, it missed measured formation enthalpies by 0.06 eV per atom and volumes by 1.6% on average. Its competing phases and elements may have used any of our builds. Put on one zero, their energies agreed within 0.13 meV per atom in nine of ten, but about one magnetic run in fifty ended in another state."}, "notes": ["A learned potential took the relaxation's first steps, and DFT finished it. No distortion of lower symmetry was looked for, except any that an order of spins or orbitals brings, so the crystal may be unstable against one.", "The values with spin–orbit coupling rest on a further run, with no atom moved. All the others leave it out.", "The hull is built from a list of measured and predicted phases of these elements, in the same method. Most of those were relaxed by a learned potential and then loosely by DFT, which in a few left the potential's cell as it was.", "In our tests the cohesive energies of 22 transition metals missed by 0.4 eV per atom on average, and a compound carries its elements' errors in proportion.", "The states at the Fermi level are averaged over about 0.1 eV.", "A label such as Hf1 counts that element's sites, in the structure's order.", "Our list of phases has no other structure of this formula, so none was compared."], "values": {"formation_energy_eV_per_atom": -0.561, "energy_above_hull_meV_per_atom": 78, "cohesive_energy_eV_per_atom": 5.96, "band_gap_eV": 0.0, "states_at_fermi_level_per_eV_per_atom": 0.67, "unenhanced_sommerfeld_coefficient_mJ_per_K2_per_mol_of_atoms": 1.59, "density_g_per_cm3": 12.22, "volume_Å3_per_atom": 19.21, "magnetic_order": "none", "formation_energy_with_spin_orbit_eV_per_atom": -0.564, "band_gap_with_spin_orbit_eV": 0.0, "states_at_fermi_level_with_spin_orbit_per_eV_per_atom": 0.69, "dimensions_of_bonding": 3, "is_polar": false, "nearest_neighbours_Å": {"Hf–V": 2.6, "Hf–As": 2.81}, "neighbours": {"Hf1": "4 As at 2.89 Å, 1 V at 3.02 Å and 8 Hf (2 at 3.11, 4 at 3.21 and 2 at 3.68 Å)", "Hf2": "2 V at 2.60 Å, 2 As at 2.81 Å and 10 Hf (8 at 3.11 to 3.21 and 2 at 3.68 Å)", "V": "9 Hf (6 at 2.60 and 3 at 3.02 Å)", "As": "9 Hf (3 at 2.81 and 6 at 2.89 Å)"}, "shortest_distances_of_other_pairs_Å": {"V–V": 3.68}, "lowest_mixture_of_other_formulas": [{"formula": "Hf3As", "space_group": "C2/c", "share_of_atoms": 0.889, "formation_energy_eV_per_atom": -0.719, "structure_is_from": "the Materials Project"}, {"formula": "V", "share_of_atoms": 0.111}], "energy_above_that_mixture_meV_per_atom": 78}, "structure": {"cell": {"a": 7.367, "c": 3.678}, "sites": [["Hf", "3f", 0.4094, 0, 0], ["Hf", "3g", 0.7502, 0, 0.5], ["V", "1a", 0, 0, 0], ["As", "2d", "1/3", "2/3", 0.5]], "relaxed_in": "r²SCAN", "before_relaxation": {"source": "a calculated one from the Open Quantum Materials Database", "space_group": "P-62m", "cell": {"a": 7.409, "c": 3.658}, "sites": [["Hf", "3f", 0.4087, 0, 0], ["Hf", "3g", 0.7492, 0, 0.5], ["V", "1a", 0, 0, 0], ["As", "2d", "1/3", "2/3", 0.5]]}}, "notes_on_the_results": {"notes": ["Through its 4 As, Hf1 shares edges with 8 Hf, and corners with 16 Hf (Hf–As–Hf 69 to 140°). Through its 2 As, Hf2 shares edges with 2 Hf, and corners with 12 Hf (Hf–As–Hf 69 to 140°). That count leaves out V.", "The formation energy is relative to hcp Hf, bcc V and black As (not its usual form).", "No lower state came from starting with parallel or opposed spins."]}, "run_times": {"relaxation_and_ground_state": ["The learned potential PET-OMat, first guess at the structure, which DFT may not use (9 atoms): 9 s on 4 vCPUs (AMD EPYC).", "r²SCAN single point, 8 runs: from 25 s (9 atoms, 250 k-points, light settings) to 3.0 min (18 atoms, 5×5×5 k-mesh, spin-polarised, light settings) on 4 vCPUs (Intel Xeon), summing to 9.2 min.", "r²SCAN single point, 2 runs (18 atoms, 180 k-points, spin-polarised, light settings): 70 to 75 s each on 16 vCPUs (AMD EPYC).", "r²SCAN relaxation (9 atoms, 250 k-points, 6 steps): 38 s on 4 vCPUs (Intel Xeon).", "r²SCAN single point with band energies (9 atoms, 297 k-points, bands at 132 k-points): 11 s on 16 vCPUs (AMD EPYC).", "r²SCAN single point with density of states (9 atoms, 128 k-points, 1,024-point k-mesh for the density of states): 23 s on 4 vCPUs (Intel Xeon).", "r²SCAN+SOC single point with density of states (9 atoms, 128 k-points, 1,024-point k-mesh for the density of states): 38 s on 16 vCPUs (Intel Xeon).", "Together these used 93 vCPU-minutes."]}}